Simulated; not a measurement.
{"formula": "Cu2TiSe3", "space_group": "C2/m", "property": "point defect", "of": {"defect": "F on Se's site", "site": ["Se", "4i", 0.0901, 0, 0.8431]}, "method": {"name": "r²SCAN supercell at one k-point, searched from several starting structures in PBEsol, corrected for its size, and set against HSE06's band edges", "program": "VASP 6.6.1, with our DFT code for the band edges and the permittivity, and pydefect 0.10.1 for the correction"}, "notes": ["Charges from +1 to −1 were calculated, in a supercell of 48 atoms whose images lie 10.1 Å apart. There, at one mean-value k-point, away from Γ, VASP relaxed twelve defect structures with PBEsol, and then, with r²SCAN, the best at each charge that the defect held. A relaxation stops, often at its first step in the second functional, once it is predicted to gain under 4 meV more in the first or 8 meV in the second, and that gain is counted. One that runs out of steps may have up to 50 meV left. The size correction (after Kumagai and Oba) uses a static permittivity of 12 to 31 by axis, from our DFT code's perturbation theory with r²SCAN. That functional gives this crystal a direct gap of only 0.47 eV, so the permittivity is a rough one, from a coarse k-mesh that avoids the points of high symmetry. Of three sites it is on the one that is lowest at a charge of +1, by 0.02 and 0.53 eV in PBEsol. Its other charges were started only there, and on another site its levels may differ.", "F₂ is taken as no richer than at 1000 K and 1 bar, and all else is at 0 K.", "Only the nearest neighbours are listed, so longer bonds may be left out.", "The remaining notes are on the crystal's structure and ground state.", "r²SCAN puts Cu's and Ag's filled d levels too high, so such a compound's gap is typically 0.6 to 1.1 eV too narrow, and can close."], "caution": "Some of these results are doubtful; see the notes after them.", "values": {"host_band_gap_eV": 0.84, "stable_charges": [1, 0], "further_charges_may_be_stable": true, "transition_levels": [{"charges": "+1/0", "above_valence_band_eV": 0.74, "below_conduction_band_eV": 0.1, "kind": "shallow donor"}], "formation_energy_with_fermi_level_at_valence_band_top_eV": {"+1": 1.12, "0": 1.86}, "formation_energy_with_fermi_level_in_mid_gap_eV": 1.54, "growth_for_these_energies": {"favours_the_defect": "most", "chemical_potentials_from_elements_at_0_K_eV": {"F": -4.01, "Se": -0.67}, "in_equilibrium_with": ["elemental Cu", "solid TiF₃ from the Materials Project"]}}, "structure": {"cell": {"a": 18.724, "b": 3.758, "c": 6.691, "beta": 95.09}, "sites": [["Cu", "4i", 0.0418, 0, 0.1635], ["Cu", "4i", 0.2898, 0, 0.5626], ["Ti", "4i", 0.3532, 0, 0.9427], ["Se", "4i", 0.0901, 0, 0.8431], ["Se", "4i", 0.2448, 0, 0.2107], ["Se", "4i", 0.4172, 0, 0.6409]], "relaxed_in": "r²SCAN", "starting_structure": "a calculated one, made by putting other elements into a structure from the Materials Project or the Crystallography Open Database and relaxing it with the learned potential PET-OMat"}, "ground_state": {"method": "r²SCAN", "program": "our DFT code", "energy_above_hull_meV_per_atom": 0, "magnetic_order": "none"}, "notes_on_the_results": {"notes": ["Aligned by the mean electrostatic potential, HSE06's valence-band top lies 0.35 eV below r²SCAN's, and its conduction-band bottom 0.16 eV above r²SCAN's, whose gap is 0.33 eV with the supercell's settings. Unless it is said below, a deep level stays put while those edges move, so its depth changes by that edge's shift.", "The level (+1/0) is shallow: no deeper state of its electron was found by a search that began in PBEsol, and a hydrogen-like model with a calculated band mass of 2.3 free-electron masses binds it by roughly 0.099 eV.", "At a charge of +1, it has 2 Ti at 2.05 Å, where Se had 2 Cu at 2.40 to 2.47 Å and 2 Ti at 2.54 Å (of which 2 Cu are now 2.76 to 3.36 Å away), and lies 0.8 Å off the site.", "At a charge of −1 the extra electrons spread widely from each of the search's usual starting structures that settled in PBEsol, whose conduction band lies too low. So four distorted starting structures were relaxed again at a k-point where that band lies 0.19 eV higher. None gave a settled structure with those electrons localised in the gap. A DX centre isn't ruled out."], "on_the_method": {"known_error": "Twenty donors' levels were 0.15 eV from measured ones on average, but the seven deeper than 0.1 eV were 0.4 off and the worst 1.4; formation energies were 0.5 eV off for Schottky and Frenkel pairs, nearly all in halides, and a like calculation of neutral oxygen vacancies was 0.8 eV off."}}, "run_times": {"this_property": ["Our DFT code, r²SCAN single point (12 atoms, 36 k-points): 9 s on 4 vCPUs (Intel Xeon).", "Our DFT code, HSE06 single point with band energies (12 atoms, 80 k-points, bands at 4 k-points): 4.3 min on 16 vCPUs (AMD EPYC).", "Our DFT code, HSE06 single point (12 atoms, 80 k-points): 3.1 min on 16 vCPUs (AMD EPYC).", "Our DFT code, r²SCAN single point with band energies (12 atoms, 135 k-points, bands at 4 k-points): 23 s on 4 vCPUs (Intel Xeon).", "Our DFT code, r²SCAN DFPT permittivity and Born charges with their ground state (12 atoms, 36 k-points): 3.6 min on 16 vCPUs (AMD EPYC).", "Our DFT code, r²SCAN DFPT Γ-point phonons with their ground state (12 atoms, 36 k-points): 16 min on 16 vCPUs (AMD EPYC).", "pydefect, finite-size charge corrections, 11 runs: 2 to 3 s each on 4 vCPUs (AMD EPYC), summing to 30 s.", "Its runs, timed or not, include those on the perfect crystal, and any on an element, but not those behind its hull of competing phases."]}}